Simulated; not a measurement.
{"formula": "MgZn2BeO4", "space_group": "I-42m", "property": "refractive index and optical absorption", "method": {"name": "r²SCAN by independent particles, moved to HSE06's gap, without excitons, local fields, phonons or spin–orbit coupling", "program": "dft", "known_error": "In our tests on 54 crystals with direct gaps over 1.2 eV, it missed the refractive index measured below the gap by 3% on average, while Abbe numbers were about a quarter too high, and absorption near the edge was often only half the measured."}, "notes": ["The onsets share the error of HSE06's gap. In our tests on 31 oxides and halides of Zn, Cd, Ga, In, Ge, Sn or Sb, HSE06's gap was nearly always narrower than the measured one, by 0.55 eV on average.", "The remaining notes are on the crystal's structure and ground state.", "The gap in r²SCAN is typically 20 to 30% too narrow, by our tests."], "values": {"refractive_index_at_long_wavelengths": 1.8, "electronic_permittivity": 3.24, "refractive_index_at_589_nm": 1.83, "refractive_index_at_589_nm_by_polarisation": {"across c": 1.82, "along c": 1.84}, "birefringence_at_long_wavelengths": 0.017, "birefringence_at_589_nm": 0.017, "abbe_number": 35, "onset_of_direct_absorption_at_1_per_μm_eV": 4.0, "onset_above_band_gap_eV": 0.02, "onset_of_direct_absorption_at_10_per_μm_eV": 4.81, "direct_absorption_at_589_nm_per_μm": 0, "efficiency_of_an_ideal_solar_cell_0.5_μm_thick_by_direct_absorption_percent": 0.0}, "structure": {"cell": {"a": 4.387, "c": 8.591}, "sites": [["Mg", "2a", 0, 0, 0], ["Zn", "4d", 0, 0.5, 0.25], ["Be", "2b", 0, 0, 0.5], ["O", "8i", 0.2212, 0.2212, 0.3888]], "relaxed_in": "r²SCAN", "starting_structure": "a calculated one from the Alexandria database"}, "ground_state": {"method": "r²SCAN", "program": "dft", "energy_above_hull_meV_per_atom": 76, "magnetic_order": "none"}, "notes_on_the_results": {"notes": ["Every transition is moved up by 1.21 eV, which makes the least direct gap 3.99 eV, as in HSE06. That is also its band gap.", "The transition across r²SCAN's least direct gap, at Γ, is allowed: its Kane energy 2|p|²/m is 3.7 eV, as a mean over polarisations (5.6 across c and 0.00 along c). That is summed over the 2 transitions within about 0.03 eV of the lowest.", "Some polarisation reaches 1 per μm at 3.99 eV, and at 4.34 eV all of them do, a spread of 0.35 eV. By axis, it is first reached at 3.99 eV across c and 4.34 eV along c."]}, "run_times": {"this_property": ["HSE06 single point with band energies (8 atoms, 147 k-points, bands at 1 k-point): 4.8 min on 16 vCPUs (AMD EPYC).", "r²SCAN single point with independent-particle optics, 2 runs (8 atoms, 200 k-points): 9 s (1 k-point for the optics, 13 empty bands) and 1.7 min (21 empty bands) on 4 vCPUs (Intel Xeon).", "Together these used 84 vCPU-minutes."]}}